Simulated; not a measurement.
{"formula": "AlO(OH)", "space_group": "Pmn2_1", "property": "the elastic constants, and the bulk, shear and Young's moduli", "method": {"name": "small strains, starting from the crystal as relaxed in revPBE+D3", "program": "our DFT code", "run_in": "revPBE+D3", "as_run": ["Our DFT code strained the relaxed crystal, in revPBE+D3."], "in_general": "The cell is strained slightly along each independent direction, its atoms are relaxed, and the elastic constants are read from the stresses, in the ground state's own method and magnetic order. The moduli are Hill's means for a dense polycrystal at 0 K. They say how a perfect crystal gives at first, and nothing of when it yields or breaks. Our DFT code, VASP or ABINIT gives the forces and stresses, and our own scripts fit the constants to them. Outside our DFT code they also relax the atoms, and they correct VASP's stress for its cutoff."}, "notes": ["Our DFT code strained the relaxed crystal, in revPBE+D3."], "structure": {"cell": {"a": 2.842, "b": 4.226, "c": 4.727}, "sites": [["Al", "2a", 0, 0.2264, 0], ["O", "2a", 0, 0.0038, 0.3437], ["O", "2a", 0, 0.4979, 0.6454], ["H", "2a", 0, 0.3001, 0.5159]], "relaxed_in": "revPBE+D3", "starting_structure": "a measured one from the Crystallography Open Database"}, "values": {"bulk_modulus_in_GPa": 167, "shear_modulus_in_GPa": 144, "Young's_modulus_in_GPa": 335}, "notes_on_the_results": {"notes": ["Elastic constants in GPa (atoms relaxed under strains of about 1%, x along a and y in the plane of a and b): C₁₁ = 406, C₁₂ = 66.6, C₁₃ = 90.1, C₂₂ = 343, C₂₃ = 49.7, C₃₃ = 350, C₄₄ = 175, C₅₅ = 127, C₆₆ = 127.", "A polycrystal, by Hill's mean: bulk modulus 167 GPa, shear modulus 144 GPa, Young's modulus 335 GPa, Poisson's ratio 0.17."]}, "run_times": {"this_calculation": ["Our DFT code, revPBE+D3 relaxation in a fixed cell for the elastic constants, 7 runs (8 atoms, 320 k-points): from 4 s (1 step) to 13 s (5 steps) on 4 vCPUs (AMD EPYC), summing to 76 s."]}}